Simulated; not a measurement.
{"formula": "Cu6TaNbTe8", "space_group": "P-4m2", "property": "lattice thermal conductivity", "of": {"temperature_K": 300}, "method": {"name": "the phonons' Boltzmann equation with three-phonon, four-phonon and isotope scattering, and wave-like tunnelling between branches, on forces from r²SCAN+rVV10", "program": "The DFT code, phono3py 4.13 and FourPhonon 1.3, with our own scripts for the force constants", "known_error": "In our test of r²SCAN near 300 K on 44 crystals that are bonded in three dimensions, it lay typically 13% above single crystals' measured values and 50% above polycrystals', and one in ten was off by a factor of 2."}, "notes": ["Ta and Nb are ordered here on sites with like surroundings, over which a real sample may mix them at random. The conductivity is the ordered model's. Scattering by disorder is left out, so the disordered alloy's may be several times lower, above all where it mixes unlike masses.", "The conductivity is a mean over directions, for the perfect lattice as it is at 0 K, whether or not that survives to this temperature.", "The force constants were fitted to the forces in 86 randomly displaced supercells, with Born charges found by perturbation theory with r²SCAN.", "The strongest bonds set the cubic forces' share, which says little of a loosely held atom.", "The carriers' medians are weighted by the heat that each mode carries, and that of the free path needn't be the product of the other two. These medians follow whichever modes still carry the heat, so more scattering can raise them.", "Branches are counted from the lowest at each wavevector.", "The phonons' mesh has 441 wavevectors, and a listed mode's share of the heat is that of all its equivalent wavevectors together. The modes nearest Γ also stand for the longer waves that the mesh misses, so their shares, and those of the lowest frequencies, depend on the mesh.", "Tunnelling between branches is in the conductivity, and is left out of the shares of the heat and of the medians.", "The grains' walls are taken to scatter every phonon. The values by axis within one grain include tunnelling.", "An element's sites are numbered in the order in which the structure lists them.", "Wavevectors q are in the reciprocal axes of the conventional cell.", "The values leave out spin–orbit coupling.", "The remaining notes are on the crystal's structure and ground state.", "r²SCAN+rVV10 puts Cu's and Ag's filled d levels too high, so such a compound's gap is typically 0.6 to 1.1 eV too narrow, and can close."], "values": {"conductivity_W_per_m_K": 5.0, "conductivity_by_axis_W_per_m_K": {"a": 5.0, "b": 5.0, "c": 5.0}, "isotopically_pure_conductivity_W_per_m_K": 5.1, "conductivity_in_100_nm_grains_W_per_m_K": 2.5, "conductivity_by_axis_within_one_100_nm_grain_W_per_m_K": {"a": 2.5, "b": 2.5, "c": 2.6}, "frequency_below_which_heat_is_carried_in_100_nm_grains_cm-1": {"50%": 40, "90%": 83}, "percent_of_heat_by_the_lowest_three_branches_in_100_nm_grains": 60, "lattice_thermal_diffusivity_mm2_per_s": 3.2, "isochoric_heat_capacity_MJ_per_m3_K": 1.55, "heat_carriers": {"median_free_path_nm": 93, "median_speed_km_per_s": 1.6, "median_lifetime_ps": 51, "percent_of_heat_capacity_that_carries_half_the_heat": 0.98}, "frequency_below_which_heat_is_carried_cm-1": {"50%": 32, "90%": 58}, "percent_of_heat_by_frequency_cm-1": {"0 to 20": 25, "20 to 30": 19, "30 to 40": 22, "40 to 50": 18, "50 to 60": 6, "60 to 70": 3, "70 to 80": 1, "80 to 90": 2, "over 90": 4}, "percent_of_heat_by_branch": {"1": 24, "2": 26, "3": 25, "4": 7, "5": 5, "6": 2, "7 to 48": 11}, "modes_that_carry_the_most_heat": [{"branch": 3, "at": "q = (1/7, 0, 0)", "equivalent_wavevectors": 4, "frequency_cm-1": 18, "speed_km_per_s": 3.1, "lifetime_ps": 150, "percent_of_heat": 4.8}, {"branch": 3, "at": "q = (1/7, 0, 1/9)", "equivalent_wavevectors": 8, "frequency_cm-1": 27, "speed_km_per_s": 3.0, "lifetime_ps": 67, "percent_of_heat": 3.6}, {"branch": 2, "at": "q = (1/7, 0, 0)", "equivalent_wavevectors": 4, "frequency_cm-1": 11, "speed_km_per_s": 1.9, "lifetime_ps": 290, "percent_of_heat": 3.5}, {"branch": 1, "at": "q = (1/7, 0, 0)", "equivalent_wavevectors": 4, "frequency_cm-1": 11, "speed_km_per_s": 1.9, "lifetime_ps": 300, "percent_of_heat": 3.3}, {"branch": 1, "at": "q = (1/7, 0, 1/9)", "equivalent_wavevectors": 8, "frequency_cm-1": 16, "speed_km_per_s": 1.8, "lifetime_ps": 130, "percent_of_heat": 2.4}, {"branch": 3, "at": "q = (1/7, 1/7, 1/9)", "equivalent_wavevectors": 8, "frequency_cm-1": 32, "speed_km_per_s": 2.8, "lifetime_ps": 60, "percent_of_heat": 2.4}, {"branch": 2, "at": "q = (1/7, 0, 1/9)", "equivalent_wavevectors": 8, "frequency_cm-1": 16, "speed_km_per_s": 1.8, "lifetime_ps": 120, "percent_of_heat": 2.4}, {"branch": 3, "at": "q = (1/7, 1/7, 0)", "equivalent_wavevectors": 4, "frequency_cm-1": 26, "speed_km_per_s": 3.0, "lifetime_ps": 82, "percent_of_heat": 2.1}], "heat_capacity_weighted_anharmonic_linewidth_percent_of_frequency": 1.1, "cubic_forces_at_classical_thermal_displacements_percent_of_harmonic": 19, "four_phonon_percent_of_heat_carrying_phonons_scattering": 8, "tunnelling_percent_of_conductivity": 1}, "structure": {"cell": {"a": 8.347, "c": 5.902}, "sites": [["Cu", "1a", 0, 0, 0], ["Cu", "1b", 0.5, 0.5, 0], ["Cu", "4i", 0.2504, 0.2504, 0.5], ["Ta", "1c", 0.5, 0.5, 0.5], ["Nb", "1d", 0, 0, 0.5], ["Te", "4j", 0.2594, 0, 0.2408], ["Te", "4k", 0.2407, 0.5, 0.2405]], "relaxed_in": "r²SCAN+rVV10", "starting_structure": "a calculated one from the Materials Project"}, "ground_state": {"method": "r²SCAN+rVV10", "program": "dft", "energy_above_hull_meV_per_atom": 0, "magnetic_order": "none"}, "notes_on_the_results": {"notes": ["The conductivity would be 10% higher without four-phonon scattering, and 1% lower in the relaxation-time approximation.", "Our own correction for the longest sound waves, which phono3py's mesh samples poorly, gives 14% of the conductivity.", "By the fitted force constants, the lowest optical mode at Γ is 39 cm⁻¹, moving the atoms mostly perpendicular to c, with 67% of its kinetic energy on Te (34% on Te2 and 34% on Te1) and 33% on Cu (33% on Cu3); and the lowest mode of the waves that double the cell, at X, is 34 cm⁻¹, moving the atoms mostly perpendicular to c, with 61% of its kinetic energy on Te (43% on Te2 and 17% on Te1), 23% on Cu (15% on Cu3) and 17% on Ta. Under 40 cm⁻¹ the fit can be off by tens of cm⁻¹, and can hide a weak instability. A mode can be low because its atoms are heavy, so these shares needn't show which atom is held most loosely.", "A separate calculation of its harmonic spectrum, by frozen waves, found no imaginary mode at its own wavevectors."]}, "run_times": {"this_property": ["Drawing of randomly displaced supercells: 1 s on 4 vCPUs (AMD EPYC).", "r²SCAN+rVV10 single point, 90 runs: from 8 s (48 atoms, 6 k-points) to 81 s (80 atoms, 2×2×2 k-mesh) on 16 vCPUs, summing to 35 min.", "r²SCAN DFPT permittivity and Born charges with their ground state (16 atoms, 54 k-points, further k-points of its own for the field's response): 69 s on 16 vCPUs (Intel Xeon).", "phono3py and FourPhonon, phonon Boltzmann transport with three-phonon scattering and randomly sampled four-phonon processes, after a fit of force constants to given forces (16 atoms, 441 three-phonon q-points): 2.8 min on 16 vCPUs (Intel Xeon).", "Together these used 10 vCPU-hours."]}}